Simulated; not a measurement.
{"formula": "V2CrMn", "space_group": "F-43m", "property": "magnetic ordering temperature, exchange couplings and magnons", "method": {"name": "r²SCAN linear response, with a classical Monte Carlo", "program": "The DFT code and UppASD 6.0.2"}, "notes": ["The spins are turned slightly, with all the electrons free to relax, and the energy is mapped on E = −Σ J e·e over pairs of unit vectors, so a positive J favours parallel spins.", "The Curie–Weiss temperature is much rougher than an ordering temperature, and can have the wrong sign where couplings compete.", "A coupling's neighbours are the number of such pairs that an atom of its first site has, on average.", "An element's sites are numbered as they come in the structure.", "The remaining notes are on the crystal's structure and ground state.", "r²SCAN puts the magnetic metals Cr, Fe and Co too low in energy beside many of their compounds, so one that has been made can seem unstable, most of all where that element is among its competing phases.", "r²SCAN can give a metal moments that are too large, or that the real one lacks, and can choose the wrong order."], "caution": "Some of these results are doubtful; see the notes after them.", "structure": {"cell": {"a": 5.917}, "sites": [["V", "4a", 0, 0, 0], ["V", "4c", 0.25, 0.25, 0.25], ["Cr", "4b", 0.5, 0.5, 0.5], ["Mn", "4d", 0.75, 0.75, 0.75]], "relaxed_in": "r²SCAN", "starting_structure": "a calculated one from the Open Quantum Materials Database"}, "values": {"curie_temperature_K": 1630, "mean_field_temperature_K": 2500, "curie_weiss_temperature_K": -4890, "model_keeps_the_order": true, "magnon_bandwidth_meV": 679, "mean_spins_with_what_they_induce_μB": {"V1": 1.6, "V2": 1.7, "Cr": 2.34, "Mn": 2.61}, "chief_couplings": [{"pair": "V1–V2", "distance_Å": 2.56, "neighbours": 4, "spins": "opposed", "J_meV": -37.1}, {"pair": "V1–Mn", "distance_Å": 2.56, "neighbours": 4, "spins": "opposed", "J_meV": -124.4}, {"pair": "V2–Cr", "distance_Å": 2.56, "neighbours": 4, "spins": "opposed", "J_meV": -122.5}, {"pair": "Cr–Mn", "distance_Å": 2.56, "neighbours": 4, "spins": "opposed", "J_meV": -136.8}, {"pair": "V1–Cr", "distance_Å": 2.96, "neighbours": 6, "spins": "parallel", "J_meV": -27.8}, {"pair": "V1–Cr", "distance_Å": 5.12, "neighbours": 4, "spins": "parallel", "J_meV": -15.0}, {"pair": "V1–Cr", "distance_Å": 5.12, "neighbours": 4, "spins": "parallel", "J_meV": -6.7}, {"pair": "V2–Mn", "distance_Å": 2.96, "neighbours": 6, "spins": "parallel", "J_meV": -12.0}, {"pair": "Mn–Mn", "distance_Å": 4.18, "neighbours": 12, "spins": "parallel", "J_meV": -20.0}]}, "ground_state": {"method": "r²SCAN", "program": "dft", "energy_above_hull_meV_per_atom": 82, "magnetic_order": "ferrimagnetic"}, "notes_on_the_results": {"notes": ["In this calculation it is a metal.", "All of one atom's couplings add up to: V1 +384, V2 +594, Cr +616, Mn +880 meV. In such a sum each counts as positive where it favours this order. The model fades them out between 12 and 24 Å, and each sum is of the faded ones, though the chief couplings are given whole. Couplings that aren't listed change these sums markedly. In the model, parallel spins lie 903 meV per spin above this order, with the structure held.", "In the model this order is stable against every small turn, so no spiral, canting or other order lies lower.", "Couplings that oppose this order cancel 40% of those that favour it. The Monte Carlo's figure is sensitive to errors in that share. In a ferrimagnet the Curie–Weiss temperature describes only the susceptibility far above the transition, and says little about the transition itself.", "The magnons are from linear spin-wave theory without anisotropy, and the stiffness D of ħω = Dq² is 7390 meV Å². That is an exchange stiffness A of 22 pJ/m. But the long waves depend too much on distant couplings for that to be given as a value. The higher magnons would be broadened by the electrons' spin flips.", "The response is on a k-mesh of 1,728 points, with a smearing of 0.1 eV.", "A metal's distant couplings converge slowly. In our test on 142 metals of up to 16 atoms, by the force theorem, a k-mesh 1.5 times as fine, with the couplings faded out by 36 Å, changed the mean-field temperature by a median 1%. It changed those stiffnesses and magnon speeds that we would give as values by a median 3%, and one in ten by over 14%, and it reversed the order's stability against small turns in 9 of the metals.", "The remaining notes are on the crystal's structure and ground state.", "The crystal lies 82 meV per atom above another structure of this formula, one from the Materials Project in space group Fm-3m."]}, "run_times": {"this_property": ["r²SCAN single point (4 atoms, 7×7×7 k-mesh, spin-polarised, light settings): 3 s on 4 vCPUs (AMD EPYC).", "r²SCAN single point with exchange couplings (4 atoms, 12×12×12 k-mesh, spin-polarised): 16 min on 4 vCPUs (Intel Xeon).", "UppASD, classical Heisenberg Monte Carlo temperature scan with the model's ground state and spin waves (4 spins and 8,952 couplings per cell, supercells of some thousands of spins): 20 min on 4 vCPUs (AMD EPYC).", "Together these used 2.4 vCPU-hours."]}}